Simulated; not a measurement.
{"formula": "Ca3Au", "space_group": "Pnma", "property": "electric field gradients and quadrupole couplings", "method": {"name": "r²SCAN", "program": "dft", "known_error": "These runs use's own PAW data, which differ from the ground state's."}, "notes": ["The gradients are for atoms at rest. Vzz is the tensor's principal value of largest size. A coupling is the size of eQVzz/h, for the isotope's tabulated quadrupole moment Q (Stone, IAEA, INDC(NDS)-0833, 2021). A site's number counts its element's sites in the structure's order.", "Spin–orbit coupling is left out, which can move the gradients at and beside Au. In our tests it moved some heavy elements' by next to nothing, and Bi's in Bi₂Se₃ by over half."], "caution": "Some of these results are doubtful; see the notes after them.", "structure": {"cell": {"a": 7.765, "b": 9.936, "c": 6.831}, "sites": [["Ca", "4c", 0.0367, 0.25, 0.1449], ["Ca", "8d", 0.1732, 0.0654, 0.6655], ["Au", "4c", 0.3774, 0.25, 0.9523]], "relaxed_in": "r²SCAN", "starting_structure": "a measured one from the Crystallography Open Database"}, "values": {"sites": {"Ca1": {"Vzz_1e21_V_per_m2": -2.51, "asymmetry": 0.33, "isotope": "43Ca", "quadrupole_coupling_size_MHz": 2.47, "highest_NQR_line_MHz": 0.524}, "Ca2": {"Vzz_1e21_V_per_m2": 1.71, "asymmetry": 0.59, "isotope": "43Ca", "quadrupole_coupling_size_MHz": 1.68, "highest_NQR_line_MHz": 0.348}, "Au": {"Vzz_1e21_V_per_m2": 12.8, "asymmetry": 0.76, "Vzz_axis": "at 20° to its shortest bond (to Ca)", "isotope": "197Au", "quadrupole_coupling_size_MHz": 169, "highest_NQR_line_MHz": 92.4}}}, "ground_state": {"method": "r²SCAN", "program": "dft", "energy_above_hull_meV_per_atom": 1, "magnetic_order": null}, "notes_on_the_results": {"notes": ["By Löwdin's projections in the DFT code, Au's d orbitals hold 9.68 electrons, and dxy + dx²−y² − (dxz + dyz)/2 − dz² is +0.01, with z along the axis of Vzz. These counts move charge from anions to cations, so they compare only between sites with like neighbours, and to about 0.03 electron. A positive imbalance makes Vzz more positive, but uneven p orbitals, which aren't counted, often outweigh it.", "The gradient at Au is less sure than the known error says. Those of linear gold(I) were 11 to 38% too small, and those of square-planar gold(III) up to 1.9 mm/s off, most of all where the measured one is near zero.", "At Ca1 and Ca2, a coarser mesh of k-points may change the gradient by up to a quarter, or by 0.04 × 10²¹ V/m² where it is small."]}, "run_times": {"this_property": ["r²SCAN single point with electric field gradients (16 atoms, 360 k-points): 2.8 min on 4 vCPUs (Intel Xeon).", "r²SCAN single point with electric field gradients on a coarser k-mesh as a check (16 atoms, 180 k-points): 56 s on 4 vCPUs (Intel Xeon).", "r²SCAN single point (16 atoms, 180 k-points): 45 s on 16 vCPUs (Intel Xeon).", "Together these used 27 vCPU-minutes."]}}